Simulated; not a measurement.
{"formula": "La2RuAuN", "space_group": "P4/mmm", "property": "band gap", "method": {"name": "HSE06, without phonons or spin–orbit coupling, but for the values that name the coupling", "program": "dft", "known_error": "In our tests HSE06 closed several narrow gaps, of up to 0.3 eV, and an optical one of 0.75 eV. A zero can also be false where the real crystal has a lower symmetry."}, "notes": ["The calculation keeps the crystal's symmetry, so it could miss a gap that needs orbitals or charges to order, or atoms to pair."], "structure": {"cell": {"a": 5.275, "c": 3.838}, "sites": [["La", "2e", 0, 0.5, 0.5], ["Ru", "1a", 0, 0, 0], ["Au", "1c", 0.5, 0.5, 0], ["N", "1b", 0, 0, 0.5]], "relaxed_in": "r²SCAN", "starting_structure": "a calculated one from the Alexandria database"}, "values": {"band_gap_eV": 0.0, "band_gap_with_spin_orbit_eV": 0.0}, "ground_state": {"method": "r²SCAN", "program": "dft", "energy_above_hull_meV_per_atom": 70, "band_gap_eV": 0.0, "band_gap_with_spin_orbit_eV": 0.0, "magnetic_order": "none"}, "notes_on_the_results": {"notes": ["When HSE06 is made self-consistent with spin–orbit coupling, there is still no gap."]}, "run_times": {"this_property": ["HSE06 single point with band energies (5 atoms, 175 k-points, bands at 6 k-points): 9 s on 16 vCPUs (AMD EPYC).", "HSE06 single point (5 atoms, 175 k-points): 21 s on 16 vCPUs (Intel Xeon).", "r²SCAN+SOC single point with band energies (5 atoms, 250 k-points, with a search for the band edges over many further k-points): 5 s on 16 vCPUs (AMD EPYC).", "HSE06+SOC single point with band energies (5 atoms, 175 k-points, bands at 3 k-points): 2.4 min on 16 vCPUs (Intel Xeon).", "Together these used 47 vCPU-minutes."]}}